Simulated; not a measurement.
{"formula": "Li2Cr(PO4)2", "space_group": "Cc", "property": "effective masses", "method": {"name": "r²SCAN+U without spin–orbit coupling or phonons, as the bare bands' conductivity masses, averaged over each edge's carriers at 300 K", "program": "The DFT code and BoltzTraP2 26.3.1"}, "notes": ["A carrier's mass is the harmonic mean over directions.", "The distance to the next band is the least at one k-point, among the states within 0.1 eV of the edge.", "A density-of-states mass is that of one band with both spins which would hold as many carriers.", "The moments are held in their order, which a real crystal may have lost at 300 K. Another order, even of nearly the same energy, can halve or double a heavy mass.", "Values are capped at 50 mₑ. A heavier mass is only rough, and the interpolation's noise can make it far too light.", "These masses can depend strongly on the U, and with the same U two codes differed by a quarter in one of our tests. Real carriers in such a crystal may hop as small polarons, which are left out.", "Coordinates of k are in the reciprocal axes of the conventional cell.", "The remaining notes are on the crystal's structure and ground state.", "r²SCAN+U can choose the wrong magnetic order, or give one to a crystal that really has none."], "caution": "Some of these results are doubtful; see the notes after them.", "structure": {"cell": {"a": 8.803, "b": 4.687, "c": 15.284, "beta": 98.74}, "sites": [["Li", "4a", 0, 0.177, 0], ["Li", "4a", 0.1789, 0.2183, 0.3821], ["Cr", "4a", 0.1302, 0.2898, 0.1924], ["P", "4a", 0.2798, 0.1902, 0.5892], ["P", "4a", 0.4842, 0.2676, 0.295], ["O", "4a", 0.0265, 0.0363, 0.722], ["O", "4a", 0.0315, 0.0993, 0.885], ["O", "4a", 0.0757, 0.4834, 0.2914], ["O", "4a", 0.1749, 0.0747, 0.0906], ["O", "4a", 0.2367, 0.4021, 0.6585], ["O", "4a", 0.2658, 0.3165, 0.4975], ["O", "4a", 0.3127, 0.1845, 0.278], ["O", "4a", 0.4482, 0.0919, 0.6147]], "relaxed_in": "r²SCAN+U (U = 1 eV on Cr)", "starting_structure": "a calculated one from the Alexandria database"}, "values": {"electron_mass_mₑ": 3.6, "electron_masses_by_direction_mₑ": {"along b": 1.2, "along a": "over 50", "normal to the ab plane": "over 50"}, "electron_density_of_states_mass_mₑ": 6.1, "effective_density_of_conduction_states_at_300_K_per_cm3": 3.8e+20, "conduction_bottom_at": "zone-boundary point k = (1, 0, 0)", "distance_to_the_next_conduction_band_of_its_spin_eV": 0.0, "distance_to_the_conduction_bottom_of_the_other_spin_eV": 2.1, "hole_mass_mₑ": 4.1, "hole_masses_by_direction_mₑ": {"along b": 2.5, "along a": 3.1, "normal to the ab plane": "over 50"}, "hole_density_of_states_mass_mₑ": 4.3, "effective_density_of_valence_states_at_300_K_per_cm3": 2.2e+20, "valence_top_at": "zone-boundary point k = (1, 0, 0)", "distance_to_the_next_valence_band_of_its_spin_eV": 0.0, "distance_to_the_valence_top_of_the_other_spin_eV": 0.61}, "ground_state": {"method": "r²SCAN+U", "program": "dft", "energy_above_hull_meV_per_atom": 52, "magnetic_order": "ferromagnetic", "kind_of_order_is_decided_in_this_method": false}, "notes_on_the_results": {"notes": ["Electrons, whose edge lies at the zone-boundary point k = (1, 0, 0): 1.22 mₑ along b, 65 along a and 1300 normal to the ab plane, with a harmonic mean of 3.60. Their density-of-states mass, that of one band with both spins which would hold as many carriers as all their valleys do, is 6.07 mₑ. At the edge's own wavevector, the next band of its spin lies 0.01 eV higher. Among the states within 0.1 eV of the edge, that vertical distance falls to zero. The other spin's edge lies about 2.10 eV higher.", "Holes, whose edge lies at the zone-boundary point k = (1, 0, 0): 2.51 mₑ along b, 3.09 along a and over 780 normal to the ab plane, with a harmonic mean of 4.15. Their density-of-states mass, that of one band with both spins which would hold as many carriers as all their valleys do, is 4.25 mₑ. Two bands of one spin meet at the edge, to within 5 meV. The other spin's edge lies about 0.61 eV lower.", "HSE06 puts the conduction bottom at Γ, so the electrons' masses may differ from these.", "The gap of these bands, 0.29 eV, is well under HSE06's, 1.86, but HSE06 can overstate the gaps of such compounds, so either may be the nearer.", "The real crystal may be a metal, without these band edges.", "The remaining notes are on the crystal's structure and ground state.", "The magnetic order is undecided, since the lowest states are too close to rank with confidence.", "In our tests on oxides of tetravalent or pentavalent Cr, so narrow a gap in r²SCAN with a U was typically a quarter of HSE06's. So it may be several times too narrow, though the only one that we could set against measurement was too wide."], "on_the_method": {"known_error": "We have no test on magnets or on bands as narrow as its electrons' and holes', whose masses depend strongly on the functional and the U, and whose real carriers often hop as small polarons."}}, "run_times": {"this_property": ["r²SCAN+U single point with band energies, 6 runs (26 atoms, 128 k-points, spin-polarised): from 17 s (bands at 1 k-point) to 3.0 min (bands at 320 k-points) on 16 vCPUs, summing to 9.0 min.", "BoltzTraP2, band interpolation and Boltzmann transport (26 atoms, 6 bands, 353 irreducible k-points): 5 s on 4 vCPUs (Intel Xeon).", "Together these used 2.4 vCPU-hours."]}}